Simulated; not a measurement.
{"formula": "BaIrGe3", "space_group": "I4mm", "property": "orbital make-up of the electronic states", "method": {"name": "r²SCAN, with Löwdin's projections of the states", "program": "our DFT code", "known_error": "In our tests on 61 crystals, our DFT code and VASP agreed within 0.05 eV on a centre and 1 point on a share nine times in ten, but another choice of orbitals often changes a share by 10 to 60% of itself, and typically moves a centre by 0.1 eV, or by 0.3 for an early metal's d and 0.7 for a metal's p."}, "notes": ["Our DFT code projects the states on free atoms' orbitals, made orthogonal by Löwdin's method, and our own script averages over energy, so counts and shares are approximate.", "A shell's centre is the mean energy of the middle 80% of its filled states, over all its element's atoms, and its marks are the means around their 10% and 90% points. Its count includes its share of the bonds, so a formally empty shell has one too.", "Energies are from the Fermi level, and states are counted down to −12 eV, or −17 for Ba 5p, Ge 4s and Ge 4p. A shell may have gaps between its marks, so its centre is a mean and needn't be a level. Weight in a distant band can pull a mark far out, and the centre too.", "Densities of states are of both spins, and are converged to about 5%, except beside narrow peaks and in dips. Those at the Fermi level are averaged over about 0.1 eV, so beside a steep edge they take in its tail.", "The rest of the states lies in shells that aren't named, such as most elements' outer s, or in no orbital, as between the atoms. Most metals' empty p shells aren't projected on, so their neighbours' counts and shares take in part of that weight.", "The empty d shell of Ba is projected on for the shares, and not for the counts.", "The d shell of Ba is wide enough to take in part of the neighbours' states, so its weight at the Fermi level can be too high.", "These states are calculated without spin–orbit coupling, which would split Ba 5p and Ir 5d."], "values": {"filled_shells": {"Ba 5p": {"electrons_per_atom": 5.9, "centre_eV": -13.03, "lower_mark_eV": -13.4, "upper_mark_eV": -10.9}, "Ir 5d": {"electrons_per_atom": 8.2, "centre_eV": -2.78, "lower_mark_eV": -4.9, "upper_mark_eV": -1.1}, "Ge 4s": {"electrons_per_atom": 1.6, "centre_eV": -8.26, "lower_mark_eV": -11.0, "upper_mark_eV": -3.2}, "Ge 4p": {"electrons_per_atom": 2.8, "centre_eV": -3.09, "lower_mark_eV": -8.4, "upper_mark_eV": -0.6}}, "states_at_the_fermi_level_per_eV_per_atom": 0.34, "mean_states_per_eV_per_atom_in_ranges_from_the_fermi_level": {"−1.5 to 0 eV": 0.58, "−0.3 to 0 eV": 0.39, "0 to 0.3 eV": 0.33, "0 to 1.5 eV": 0.3}, "shares_at_the_fermi_level_percent": {"Ge 4p": 47, "Ir 5d": 26, "Ba 5d": 13, "Ge 4s": 8, "the rest": 6}, "states_at_the_fermi_level_per_eV_per_atom_of_its_element": {"Ba 5d": 0.22, "Ir 5d": 0.44, "Ge 4s": 0.042, "Ge 4p": 0.26}}, "structure": {"cell": {"a": 4.564, "c": 10.234}, "sites": [["Ba", "2a", 0, 0, 0], ["Ir", "2a", 0, 0, 0.3482], ["Ge", "2a", 0, 0, 0.5882], ["Ge", "4b", 0, 0.5, 0.2473]], "relaxed_in": "r²SCAN", "starting_structure": "a calculated one from the Materials Project"}, "ground_state": {"method": "r²SCAN", "program": "our DFT code", "energy_above_hull_meV_per_atom": 0, "magnetic_order": "none"}, "notes_on_the_results": {"notes": ["Within 1.5 eV of the Fermi level the density of states, per eV and atom and averaged over about 0.1 eV, is highest (0.90) at the lower end of that range. Within 1.5 eV of the Fermi level it is lowest (0.16) at the upper end of that range."]}, "run_times": {"this_property": ["Our DFT code, r²SCAN single point with density of states, 2 runs (5 atoms, 9×9×9 k-mesh, 16×16×16 k-mesh for the density of states): 58 to 82 s each on 4 vCPUs (Intel Xeon).", "Of these, the runs added for the analysis of the shells used 3.9 vCPU-minutes.", "Of these, the runs added for the analysis of the Fermi level used 5.5 vCPU-minutes."]}}